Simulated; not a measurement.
{"formula": "VAl1.5Pt1.5", "space_group": "I4/mmm", "property": "random alloy", "of": {"alloy": "V(Al1-xPtx)3", "x": 0.5}, "method": {"name": "r²SCAN on a special quasirandom cell of 64 atoms, at 0 K and without the entropy of mixing", "program": "The DFT code, and icet 4.0 for the arrangement", "known_error": "We have no test on such alloys, and in our tests on eight alloys of two metals, the mixing energy missed the measured or fitted one by 17 meV per atom on average, and by 48 in Cu–Au."}, "notes": ["In our tests on metals, r²SCAN made strong magnets' moments 14% too large on average, and gave moments to many that have no magnetic order, which can also shift a mixing energy.", "The distances are means over each shared site's 12 nearest atoms.", "Al is spread evenly over 2 kinds of site, though real atoms may prefer one.", "The formation energy is relative to bcc V, fcc Al and fcc Pt.", "Our list of phases has no other structure of this formula, so none was compared."], "values": {"mixing_energy_meV_per_atom": -178.9, "interaction_parameter_eV_per_shared_site": -0.954, "formation_energy_eV_per_atom": -0.607, "net_spin_moment_μB_per_atom": null, "mean_sizes_of_spin_moments_in_atomic_spheres_μB": {"V": 1.82}, "density_g_per_cm3": 10.8, "volume_Å3_per_atom": 14.77, "volume_above_vegards_law_percent": 1.2, "mean_nearest_neighbour_distances_Å": {"V–Al": 2.77, "V–Pt": 2.75, "Al–Al": 2.82, "Al–Pt": 2.68, "Pt–Pt": 2.86}}, "structure": {"cell": {"a": 3.901, "c": 7.767}, "sites": [["V", "2a", 0, 0, 0], [{"Al": 0.5, "Pt": 0.5}, "2b", 0, 0, 0.5], [{"Al": 0.5, "Pt": 0.5}, "4d", 0, 0.5, 0.25]], "relaxed_in": "r²SCAN", "starting_structure": "one between the relaxed VAl3 and VPt3, both begun in the structure of VAl3, which is a calculated one from the Materials Project"}, "ground_state": {"method": "r²SCAN", "program": "dft", "energy_above_hull_meV_per_atom": 286}, "notes_on_the_results": {"notes": ["Among measured and predicted phases the hull is of Pt2Al3 (P-3m1), V3Pt (Pm-3n) and PtAl (P2_13), and lies 465 meV per atom below the end members in this structure, from which the mixing energy is taken.", "The mixing energy takes the end members on the cell's own k-points, and would be −178.6 meV per atom with them on their usual meshes. In our tests on small cells of metals, the k-points left errors of up to 4 meV per atom in the mixing energy.", "The cell's spins were started in the antiferromagnetic order that was found for VPt3. No other start was tried, so a lower state may exist, and a real alloy's spins may be disordered. The mixing energy is taken from each end member's own lowest state, which for VAl3 has no moments.", "The cell's net moment of 0.01 μB per atom doesn't count as a value, since it depends on how this one arrangement shares the atoms between the two directions of spin.", "The structure is the supercell's average, in VAl3's symmetry, and the atoms lie up to 0.36 Å from its sites. A learned potential took the relaxation's first steps, and DFT finished it."]}, "run_times": {"this_property": ["r²SCAN single point, 20 runs: from 2 s (4 atoms, 600 k-points, light settings) to 39 s (8 atoms, 300 k-points, spin-polarised, light settings) on 4 vCPUs, summing to 6.1 min.", "r²SCAN single point, 4 runs (8 atoms, spin-polarised): from 10 s (256 k-points, light settings) to 30 s (810 k-points) on 16 vCPUs (AMD EPYC), summing to 83 s.", "r²SCAN single point (64 atoms, 5×5×5 k-mesh, spin-polarised): 38 min on 32 vCPUs (AMD EPYC).", "r²SCAN relaxation, 4 runs (4 atoms): from 8 s (600 k-points, 4 steps) to 73 s (200 k-points, spin-polarised, 6 steps) on 4 vCPUs, summing to 3.1 min.", "r²SCAN relaxation, 6 runs: from 13 s (4 atoms, 3,888 k-points, 4 steps) to 54 min (64 atoms, 60 k-points, spin-polarised, 5 steps) on 16 vCPUs, summing to 59 min.", "r²SCAN single point with band energies, 3 runs (4 atoms, 864 k-points): from 3 s (bands at 17 k-points) to 11 s (bands at 336 k-points) on 4 vCPUs (Intel Xeon), summing to 19 s.", "r²SCAN single point with band energies, 2 runs: 6 s (4 atoms, 864 k-points, bands at 1,223 k-points) and 41 s (8 atoms, 1,728 k-points, bands at 296 k-points, spin-polarised) on 16 vCPUs (AMD EPYC).", "The learned potential PET-OMat, first guess at the structure, which DFT may not use (4 atoms): 8 s on 4 vCPUs (AMD EPYC).", "The learned potential PET-OMat, relaxations of the shaken end members, with the choice of their supercell (64 atoms): 25 s on 4 vCPUs (AMD EPYC).", "icet and the learned potential PET-OMat, search for a special quasirandom structure, and its relaxation to start DFT from (64 atoms): 37 s on 4 vCPUs (AMD EPYC).", "r²SCAN relaxation, unconverged (64 atoms, 60 k-points, spin-polarised, 6 steps): 80 min on 16 vCPUs (AMD EPYC).", "Together these used 59 vCPU-hours.", "Its runs, timed or not, include those on its pure end members."]}}